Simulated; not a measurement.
{"formula": "Ba5Gd8Zn4O21", "space_group": "I4/m", "property": "infrared spectrum", "method": {"name": "r²SCAN, from the harmonic vibrations at Γ and the Born charges, with those charges from Berry phases, and with the electronic permittivity in HSE06", "program": "dft", "known_error": "In our tests of r²SCAN on 200 measured infrared and Raman lines of 41 crystals, half of the frequencies were within 1.6% and nine in ten within 7%, soft ones worst, but no intensity was compared with a measurement; none of those tests was on a magnet."}, "notes": ["In our tests HSE06's electronic permittivity was 5% below the measured one in MnO, and 7 to 25% below PBEsol+U's in four oxides.", "By symmetry, the optical modes are 16Ag + 16Bg + 11Eg, seen in Raman spectra alone; 12Au + 17Eu, seen in infrared spectra alone; and 11Bu, seen in neither.", "Only a few kinds of bond are examined in naming a mode's motion, so it may also stretch others.", "The magnetic order has less symmetry than the atoms, and the modes are averaged over its domains, so any splitting that it causes is left out.", "The lines are at their harmonic, transverse frequencies. Stability away from Γ wasn't calculated. Intensities are areas, averaged over directions and for a mole of the formula as it's written. A relative one has the largest as 100, and is null where symmetry forbids the line. Brackets give the direction of the field that is absorbed. Only the main shares of the kinetic energy are given.", "The remaining notes are on the crystal's structure and ground state.", "The gap in r²SCAN is typically 20 to 30% too narrow, by our tests.", "r²SCAN can choose the wrong magnetic order, or give one to a crystal that really has none."], "caution": "The crystal's structure or ground state is in some doubt; see the notes after the results.", "structure": {"cell": {"a": 13.901, "c": 5.763}, "sites": [["Ba", "2a", 0, 0, 0], ["Ba", "8h", 0.1383, 0.4663, 0], ["Gd", "8h", 0.167, 0.7525, 0], ["Gd", "8h", 0.3566, 0.5886, 0], ["Zn", "8h", 0.041, 0.2525, 0], ["O", "2b", 0, 0, 0.5], ["O", "8h", 0.0342, 0.6268, 0], ["O", "16i", 0.0465, 0.8214, 0.2474], ["O", "16i", 0.1467, 0.2599, 0.2446]], "relaxed_in": "r²SCAN", "starting_structure": "a measured one from the Crystallography Open Database"}, "values": {"infrared_active_lines": 29, "strongest_line_cm-1": 312, "its_intensity_km_per_mol": 6432, "total_intensity_km_per_mol": 29039, "highest_polar_longitudinal_frequency_cm-1": 588, "lines": [{"frequency_cm-1": 62, "symmetry": "Bu", "relative_intensity": null, "raman_active": false, "kinetic_energy": "Gd 77%"}, {"frequency_cm-1": 65, "symmetry": "Ag", "relative_intensity": null, "raman_active": true, "kinetic_energy": "Ba 79%, Gd 16%"}, {"frequency_cm-1": 73, "symmetry": "Eg", "relative_intensity": null, "raman_active": true, "kinetic_energy": "Ba 57%, Gd 23%"}, {"frequency_cm-1": 75, "symmetry": "Au (∥ c)", "relative_intensity": 2, "raman_active": false, "kinetic_energy": "Ba 82%, Gd 15%"}, {"frequency_cm-1": 78, "symmetry": "Eu (⊥ c)", "relative_intensity": 3, "raman_active": false, "kinetic_energy": "Ba 71%, Gd 21%"}, {"frequency_cm-1": 82, "symmetry": "Bg", "relative_intensity": null, "raman_active": true, "kinetic_energy": "Ba 73%, Gd 21%"}, {"frequency_cm-1": 87, "symmetry": "Bg", "relative_intensity": null, "raman_active": true, "kinetic_energy": "Ba 61%, Gd 20%"}, {"frequency_cm-1": 88, "symmetry": "Eu (⊥ c)", "relative_intensity": 2, "raman_active": false, "kinetic_energy": "Ba 77%"}, {"frequency_cm-1": 92, "symmetry": "Bu", "relative_intensity": null, "raman_active": false, "kinetic_energy": "Ba 66%"}, {"frequency_cm-1": 93, "symmetry": "Eu (⊥ c)", "relative_intensity": 1, "raman_active": false, "kinetic_energy": "Ba 68%, Gd 25%"}, {"frequency_cm-1": 98, "symmetry": "Ag", "relative_intensity": null, "raman_active": true, "kinetic_energy": "Gd 76%, Ba 17%"}, {"frequency_cm-1": 99, "symmetry": "Eg", "relative_intensity": null, "raman_active": true, "kinetic_energy": "Gd 48%, Ba 37%"}, {"frequency_cm-1": 100, "symmetry": "Au (∥ c)", "relative_intensity": 4, "raman_active": false, "kinetic_energy": "O 57%, Ba 36%"}, {"frequency_cm-1": 112, "symmetry": "Au (∥ c)", "relative_intensity": 0, "raman_active": false, "kinetic_energy": "O 43%, Ba 30%, Gd 28%"}, {"frequency_cm-1": 112, "symmetry": "Eu (⊥ c)", "relative_intensity": 0, "raman_active": false, "kinetic_energy": "Gd 64%, Ba 25%"}, {"frequency_cm-1": 118, "symmetry": "Bg", "relative_intensity": null, "raman_active": true, "kinetic_energy": "Gd 70%, Ba 26%"}, {"frequency_cm-1": 120, "symmetry": "Bu", "relative_intensity": null, "raman_active": false, "kinetic_energy": "O 40%, Gd 34%, Ba 25%"}, {"frequency_cm-1": 121, "symmetry": "Ag", "relative_intensity": null, "raman_active": true, "kinetic_energy": "Gd 87%"}, {"frequency_cm-1": 129, "symmetry": "Ag", "relative_intensity": null, "raman_active": true, "kinetic_energy": "Gd 55%, Zn 29%, Ba 15%"}, {"frequency_cm-1": 133, "symmetry": "Eg", "relative_intensity": null, "raman_active": true, "kinetic_energy": "O 40%, Zn 29%, Gd 28%"}, {"frequency_cm-1": 134, "symmetry": "Ag", "relative_intensity": null, "raman_active": true, "kinetic_energy": "Ba 78%, Gd 18%"}, {"frequency_cm-1": 135, "symmetry": "Bg", "relative_intensity": null, "raman_active": true, "kinetic_energy": "Gd 87%"}, {"frequency_cm-1": 138, "symmetry": "Au (∥ c)", "relative_intensity": 1, "raman_active": false, "kinetic_energy": "Gd 44%, Zn 30%, Ba 18%"}, {"frequency_cm-1": 142, "symmetry": "Bu", "relative_intensity": null, "raman_active": false, "kinetic_energy": "Gd 53%, O 43%"}, {"frequency_cm-1": 145, "symmetry": "Eu (⊥ c)", "relative_intensity": 9, "raman_active": false, "kinetic_energy": "Gd 47%, Zn 29%, Ba 16%"}, {"frequency_cm-1": 150, "symmetry": "Bg", "relative_intensity": null, "raman_active": true, "kinetic_energy": "Gd 43%, Zn 34%"}, {"frequency_cm-1": 153, "symmetry": "Eg", "relative_intensity": null, "raman_active": true, "kinetic_energy": "O 63%, Gd 30%"}, {"frequency_cm-1": 161, "symmetry": "Bg", "relative_intensity": null, "raman_active": true, "kinetic_energy": "Gd 50%, Zn 30%"}, {"frequency_cm-1": 163, "symmetry": "Ag", "relative_intensity": null, "raman_active": true, "kinetic_energy": "Zn 62%, Gd 24%", "motion": "shifts ZnO₅ groups"}, {"frequency_cm-1": 169, "symmetry": "Eu (⊥ c)", "relative_intensity": 1, "raman_active": false, "kinetic_energy": "Gd 65%, Zn 21%"}, {"frequency_cm-1": 172, "symmetry": "Bu", "relative_intensity": null, "raman_active": false, "kinetic_energy": "Zn 55%, O 34%"}, {"frequency_cm-1": 176, "symmetry": "Eu (⊥ c)", "relative_intensity": 15, "raman_active": false, "kinetic_energy": "Gd 57%, Zn 28%"}, {"frequency_cm-1": 183, "symmetry": "Eg", "relative_intensity": null, "raman_active": true, "kinetic_energy": "O 51%, Gd 35%"}, {"frequency_cm-1": 187, "symmetry": "Bg", "relative_intensity": null, "raman_active": true, "kinetic_energy": "Gd 67%, Zn 27%"}, {"frequency_cm-1": 188, "symmetry": "Au (∥ c)", "relative_intensity": 4, "raman_active": false, "kinetic_energy": "O 38%, Zn 30%, Gd 27%"}, {"frequency_cm-1": 188, "symmetry": "Ag", "relative_intensity": null, "raman_active": true, "kinetic_energy": "Gd 73%, Zn 19%"}, {"frequency_cm-1": 199, "symmetry": "Au (∥ c)", "relative_intensity": 45, "raman_active": false, "kinetic_energy": "O 82%, Zn 16%"}, {"frequency_cm-1": 210, "symmetry": "Bg", "relative_intensity": null, "raman_active": true, "kinetic_energy": "Zn 52%, O 31%, Gd 15%"}, {"frequency_cm-1": 210, "symmetry": "Bu", "relative_intensity": null, "raman_active": false, "kinetic_energy": "O 75%"}, {"frequency_cm-1": 222, "symmetry": "Eg", "relative_intensity": null, "raman_active": true, "kinetic_energy": "O 44%, Zn 27%, Gd 27%"}, {"frequency_cm-1": 223, "symmetry": "Eu (⊥ c)", "relative_intensity": 46, "raman_active": false, "kinetic_energy": "O 41%, Zn 31%, Gd 26%"}, {"frequency_cm-1": 231, "symmetry": "Au (∥ c)", "relative_intensity": 5, "raman_active": false, "kinetic_energy": "O 96%", "motion": "stretches Gd–O"}, {"frequency_cm-1": 234, "symmetry": "Eu (⊥ c)", "relative_intensity": 22, "raman_active": false, "kinetic_energy": "O 57%, Zn 30%"}, {"frequency_cm-1": 236, "symmetry": "Bg", "relative_intensity": null, "raman_active": true, "kinetic_energy": "O 71%, Zn 16%", "motion": "turns ZnO₅ groups"}, {"frequency_cm-1": 238, "symmetry": "Ag", "relative_intensity": null, "raman_active": true, "kinetic_energy": "Zn 49%, Gd 39%"}, {"frequency_cm-1": 257, "symmetry": "Au (∥ c)", "relative_intensity": 3, "raman_active": false, "kinetic_energy": "O 74%, Gd 18%"}, {"frequency_cm-1": 263, "symmetry": "Bu", "relative_intensity": null, "raman_active": false, "kinetic_energy": "O 96%", "motion": "turns ZnO₅ groups"}, {"frequency_cm-1": 270, "symmetry": "Eu (⊥ c)", "relative_intensity": 65, "raman_active": false, "kinetic_energy": "O 82%", "motion": "bends ZnO₅ groups"}, {"frequency_cm-1": 278, "symmetry": "Eg", "relative_intensity": null, "raman_active": true, "kinetic_energy": "O 91%", "motion": "stretches Gd–O"}, {"frequency_cm-1": 282, "symmetry": "Ag", "relative_intensity": null, "raman_active": true, "kinetic_energy": "O 93%", "motion": "stretches Gd–O"}, {"frequency_cm-1": 287, "symmetry": "Bg", "relative_intensity": null, "raman_active": true, "kinetic_energy": "O 82%", "motion": "bends ZnO₅ groups"}, {"frequency_cm-1": 289, "symmetry": "Eg", "relative_intensity": null, "raman_active": true, "kinetic_energy": "O 94%", "motion": "stretches Gd–O"}, {"frequency_cm-1": 292, "symmetry": "Bu", "relative_intensity": null, "raman_active": false, "kinetic_energy": "O 92%", "motion": "bends ZnO₅ groups"}, {"frequency_cm-1": 299, "symmetry": "Au (∥ c)", "relative_intensity": 74, "raman_active": false, "kinetic_energy": "O 91%", "motion": "stretches Gd–O"}, {"frequency_cm-1": 306, "symmetry": "Ag", "relative_intensity": null, "raman_active": true, "kinetic_energy": "O 97%", "motion": "bends ZnO₅ groups"}, {"frequency_cm-1": 309, "symmetry": "Bu", "relative_intensity": null, "raman_active": false, "kinetic_energy": "O 94%", "motion": "stretches Zn–O antisymmetrically"}, {"frequency_cm-1": 312, "symmetry": "Eu (⊥ c)", "relative_intensity": 100, "raman_active": false, "kinetic_energy": "O 89%", "motion": "stretches Gd–O"}, {"frequency_cm-1": 320, "symmetry": "Ag", "relative_intensity": null, "raman_active": true, "kinetic_energy": "O 96%", "motion": "stretches Gd–O"}, {"frequency_cm-1": 326, "symmetry": "Au (∥ c)", "relative_intensity": 4, "raman_active": false, "kinetic_energy": "O 99%", "motion": "stretches Gd–O"}, {"frequency_cm-1": 334, "symmetry": "Bg", "relative_intensity": null, "raman_active": true, "kinetic_energy": "O 96%", "motion": "bends ZnO₅ groups"}, {"frequency_cm-1": 339, "symmetry": "Eg", "relative_intensity": null, "raman_active": true, "kinetic_energy": "O 99%", "motion": "stretches Gd–O"}, {"frequency_cm-1": 346, "symmetry": "Eg", "relative_intensity": null, "raman_active": true, "kinetic_energy": "O 99%", "motion": "stretches Gd–O"}, {"frequency_cm-1": 357, "symmetry": "Bu", "relative_intensity": null, "raman_active": false, "kinetic_energy": "O 99%", "motion": "bends ZnO₅ groups"}, {"frequency_cm-1": 375, "symmetry": "Au (∥ c)", "relative_intensity": 0, "raman_active": false, "kinetic_energy": "O 99%", "motion": "stretches Gd–O"}, {"frequency_cm-1": 383, "symmetry": "Eu (⊥ c)", "relative_intensity": 8, "raman_active": false, "kinetic_energy": "O 91%"}, {"frequency_cm-1": 396, "symmetry": "Ag", "relative_intensity": null, "raman_active": true, "kinetic_energy": "O 94%", "motion": "bends ZnO₅ groups"}, {"frequency_cm-1": 413, "symmetry": "Bu", "relative_intensity": null, "raman_active": false, "kinetic_energy": "O 99%", "motion": "stretches Zn–O antisymmetrically"}, {"frequency_cm-1": 416, "symmetry": "Eu (⊥ c)", "relative_intensity": 8, "raman_active": false, "kinetic_energy": "O 98%", "motion": "stretches Gd–O"}, {"frequency_cm-1": 421, "symmetry": "Au (∥ c)", "relative_intensity": 12, "raman_active": false, "kinetic_energy": "O 99%", "motion": "stretches Zn–O antisymmetrically"}, {"frequency_cm-1": 440, "symmetry": "Bg", "relative_intensity": null, "raman_active": true, "kinetic_energy": "O 98%", "motion": "bends ZnO₅ groups"}, {"frequency_cm-1": 448, "symmetry": "Ag", "relative_intensity": null, "raman_active": true, "kinetic_energy": "O 98%", "motion": "bends ZnO₅ groups"}, {"frequency_cm-1": 449, "symmetry": "Eu (⊥ c)", "relative_intensity": 10, "raman_active": false, "kinetic_energy": "O 96%", "motion": "stretches Gd–O"}, {"frequency_cm-1": 455, "symmetry": "Eg", "relative_intensity": null, "raman_active": true, "kinetic_energy": "O 99%", "motion": "stretches Zn–O antisymmetrically"}, {"frequency_cm-1": 457, "symmetry": "Bg", "relative_intensity": null, "raman_active": true, "kinetic_energy": "O 95%", "motion": "stretches Zn–O antisymmetrically"}, {"frequency_cm-1": 481, "symmetry": "Bg", "relative_intensity": null, "raman_active": true, "kinetic_energy": "O 98%", "motion": "bends ZnO₅ groups"}, {"frequency_cm-1": 483, "symmetry": "Ag", "relative_intensity": null, "raman_active": true, "kinetic_energy": "O 89%", "motion": "stretches Zn–O antisymmetrically"}, {"frequency_cm-1": 498, "symmetry": "Eu (⊥ c)", "relative_intensity": 1, "raman_active": false, "kinetic_energy": "O 95%", "motion": "stretches Gd–O"}, {"frequency_cm-1": 524, "symmetry": "Bg", "relative_intensity": null, "raman_active": true, "kinetic_energy": "O 93%", "motion": "stretches Zn–O antisymmetrically"}, {"frequency_cm-1": 551, "symmetry": "Ag", "relative_intensity": null, "raman_active": true, "kinetic_energy": "O 98%", "motion": "stretches Zn–O"}, {"frequency_cm-1": 560, "symmetry": "Eu (⊥ c)", "relative_intensity": 0, "raman_active": false, "kinetic_energy": "O 98%", "motion": "stretches Gd–O"}, {"frequency_cm-1": 561, "symmetry": "Ag", "relative_intensity": null, "raman_active": true, "kinetic_energy": "O 99%", "motion": "stretches Zn–O symmetrically"}, {"frequency_cm-1": 579, "symmetry": "Bg", "relative_intensity": null, "raman_active": true, "kinetic_energy": "O 98%", "motion": "stretches Zn–O symmetrically"}, {"frequency_cm-1": 584, "symmetry": "Eu (⊥ c)", "relative_intensity": 0, "raman_active": false, "kinetic_energy": "O 99%", "motion": "stretches Zn–O symmetrically"}]}, "ground_state": {"method": "r²SCAN", "program": "dft", "energy_above_hull_meV_per_atom": 0, "magnetic_order": "antiferromagnetic", "kind_of_order_is_decided_in_this_method": false}, "notes_on_the_results": {"notes": ["The Born charges, as means over directions and each element's atoms, are 2.75 for Ba, 3.85 for Gd, 2.12 for Zn and −2.53 for O. A line's dipole needn't follow from the mean Born charges, since their principal values run from −3.16 to −1.87 for O.", "The remaining notes are on the crystal's structure and ground state.", "The magnetic order is undecided, since the lowest states are too close to rank with confidence."]}, "run_times": {"this_property": ["r²SCAN finite-difference Γ-point phonons with their ground state (38 atoms, 24 k-points, spin-polarised): 2.1 h on 16 vCPUs (Intel Xeon).", "r²SCAN single point with Berry-phase polarisation, 69 runs (38 atoms, 4×4×4 k-mesh, spin-polarised): 38 s to 3.5 min each on 16 vCPUs, summing to 2.1 h.", "HSE06 single point (38 atoms, 3×3×3 k-mesh, spin-polarised): 4.9 min on 16 vCPUs (Intel Xeon).", "HSE06 DFPT permittivity and Born charges with their ground state (38 atoms, 3×3×3 k-mesh, further k-points of its own for the field's response, spin-polarised): 60 min on 32 vCPUs (Intel Xeon).", "Together these used 99 vCPU-hours."]}}